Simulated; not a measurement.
{"formula": "KHCO3", "space_group": "P2_1/c", "property": "electric field gradients and quadrupole couplings", "method": {"name": "r²SCAN+rVV10", "program": "dft", "known_error": "In our tests on 74 crystals, 83 quadrupole couplings of various elements lay typically 10% from the measured ones, and within 25% four times in five, though small ones can be far off."}, "notes": ["The gradients are for atoms at rest. Vzz is the tensor's principal value of largest size. A coupling is the size of eQVzz/h, for the isotope's tabulated quadrupole moment Q (Stone, IAEA, INDC(NDS)-0833, 2021). A site's number counts its element's sites in the structure's order.", "Our tests had no ²H. Where water or a CH₃, NH₃ or NH₄ group turns, a measured coupling is an average, and can be far smaller.", "The remaining notes are on the crystal's structure and ground state.", "The gap in r²SCAN+rVV10 is typically 20 to 30% too narrow, by our tests."], "caution": "Some of these results are doubtful; see the notes after them.", "structure": {"cell": {"a": 3.62, "b": 5.572, "c": 14.984, "beta": 105.48}, "sites": [["K", "4e", 0.0364, 0.0363, 0.166], ["H", "4e", 0.4818, 0.6948, 0.014], ["C", "4e", 0.3761, 0.5266, 0.1182], ["O", "4e", 0.2816, 0.5473, 0.1923], ["O", "4e", 0.4213, 0.7328, 0.0748], ["O", "4e", 0.4321, 0.1703, 0.5816]], "relaxed_in": "r²SCAN+rVV10", "starting_structure": "a measured one, of the deuterated compound, from the Crystallography Open Database"}, "values": {"sites": {"K": {"Vzz_1e21_V_per_m2": 1.05, "asymmetry": 0.27, "Vzz_axis": "at 58° to its shortest bond (to O)", "isotope": "39K", "quadrupole_coupling_size_MHz": 1.54, "highest_NQR_line_MHz": 0.778}, "H": {"Vzz_1e21_V_per_m2": 2.14, "asymmetry": 0.21, "isotope": "2H", "quadrupole_coupling_size_MHz": 0.148, "highest_NQR_line_MHz": 0.119}, "C": {"Vzz_1e21_V_per_m2": 2.71, "asymmetry": 0.84}, "O1": {"Vzz_1e21_V_per_m2": -12.7, "asymmetry": 0.77, "isotope": "17O", "quadrupole_coupling_size_MHz": 7.83, "highest_NQR_line_MHz": 2.15}, "O2": {"Vzz_1e21_V_per_m2": 13.1, "asymmetry": 0.44, "isotope": "17O", "quadrupole_coupling_size_MHz": 8.09, "highest_NQR_line_MHz": 2.34}, "O3": {"Vzz_1e21_V_per_m2": 11.8, "asymmetry": 0.87, "isotope": "17O", "quadrupole_coupling_size_MHz": 7.3, "highest_NQR_line_MHz": 1.97}}}, "measured": ["The measured quadrupole coupling of its K atoms is 1.5 ± 0.2 MHz, for ³⁹K, by nuclear magnetic resonance (Ezzatpour Ghadim et al., ChemistryOpen, 2026).", "The measured asymmetry of the field gradient of its K atoms is 0.24, by nuclear magnetic resonance (Ezzatpour Ghadim et al., ChemistryOpen, 2026)."], "ground_state": {"method": "r²SCAN+rVV10", "program": "dft", "energy_above_hull_meV_per_atom": 0, "magnetic_order": "none"}, "notes_on_the_results": {"notes": ["Where the asymmetry is near 1, Vzz's sign and axis say little.", "The remaining notes are on the crystal's structure and ground state.", "Its volume ends 5% smaller than in the measured structure from which it began. The calculation leaves out thermal and zero-point expansion."]}, "run_times": {"this_property": ["r²SCAN+rVV10 single point with electric field gradients (24 atoms, 140 k-points): 6 s on 16 vCPUs (AMD EPYC)."]}}